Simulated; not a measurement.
{"title": "Cl* + H* → HCl(g), at the two atoms of one dimer (Si–Cl and Ge–H) on otherwise Cl-covered Si(001)-2×1", "sort": "recombinative desorption", "process": "epitaxy on Si from the vapour, or its doping, pretreatment or contamination", "equation": "Cl* + H* → HCl(g)", "surface": "Cl-covered Si(001)-2×1: rows of dimers, eight to a cell. Each dangling bond bears Cl, except at the reacting site. The site is the two atoms of one dimer (Si and Ge), of which the first bears Cl and the second H. In the equation, * marks a group on the surface.", "series": [{"series": "recombinative desorption, as the cover of the other sites changes (reaction: Cl* + H* → HCl(g); crystal: Si; face: (001)-2×1; at the two atoms of one dimer (Si–Cl and Ge–H))", "what_changes": "the cover of the other sites", "here": "Cl"}, {"series": "recombinative desorption, as the reaction changes (crystal: Si; face: (001)-2×1; cover of the other sites: Cl; site: the two atoms of one dimer; site's atoms: Si and Ge)", "what_changes": "the reaction", "here": "Cl* + H* → HCl(g), at the two atoms of one dimer (Si–Cl and Ge–H)"}, {"series": "recombinative desorption, as the site's atoms change (reaction: Cl* + H* → HCl(g); crystal: Si; face: (001)-2×1; cover of the other sites: Cl; site: the two atoms of one dimer)", "what_changes": "the site's atoms", "here": "at the two atoms of one dimer (Si–Cl and Ge–H)"}, {"series": "recombinative desorption, as the face changes (reaction: Cl* + H* → HCl(g); crystal: Si; cover of the other sites: Cl; site's atoms: Si and Ge)", "what_changes": "the face", "here": "(001)-2×1, at the two atoms of one dimer (Si–Cl and Ge–H)"}], "method": {"slab": "The slab has 7 atomic layers, and was built at the bulk's r²SCAN+rVV10 lattice constants. Its lowest two layers are held, as is the underside's ending of H. The top's reconstruction and cover were chosen, and weren't tested against others. For this record DFT relaxed all but the 64 held atoms of the slab's 160 (GeSi₁₁₁H₃₃Cl₁₅), in a periodic cell of 15.37 by 15.37 Å at 90° (2.36 nm²) that is 25 Å high.", "dft": "Plane-wave PAW DFT in our DFT code, with a cutoff of 510 eV (around which the plane waves fade out), the single k-point (0.25, 0.25), Gaussian smearing of 0.02 eV and a dipole correction. Each gas is one molecule in a box, at the same cutoff. Structures were converged on r²SCAN+rVV10's own forces, to 0.03 eV/Å unless a doubt says otherwise, by our optimiser, in which a learned potential only chooses the next point. Each energy is then a single point with a search for lower electronic states, magnetic ones included. The values in HSE06-D3(BJ), rev-vdW-DF2, RPBE and ωB97M-V are such single points on r²SCAN+rVV10's structures, and not those methods' own minima or saddles. RPBE has no dispersion term, so can put a state that dispersion binds, as it does a large adsorbed molecule, far too high.", "search": "Paths were searched with the potential PET-MAD (PET-MAD-S 1.6, learned from r²SCAN without spin), with D3(BJ) added. From 3 choices of reacting atoms it relaxed 189 poses with the bonds half made, tried to climb from 3 of them to saddles, and drove the bonds from 20 other starts, and found 21 paths, repeats included. 2 of the lowest paths were then tried in DFT. The record gives one that runs downhill from the gas if there is one, and otherwise the lowest, preferring those without side reactions. Each saddle has a negative curvature in DFT, and was followed down on both sides. A lower path, or another reaction altogether, may exist.", "clusters": "A value “on a cluster” is the slab's in ωB97M-V, plus the named method's less ωB97M-V's on H13ClGeSi8, which is cut from each structure around the reacting atoms, with H on its 12 cut bonds. A gas is its own cluster. Those runs are our DFT code's, all-electron and scalar-relativistic, with the functionals in x2c-TZVPPall with added diffuse functions, and with no counterpoise correction. CCSD(T) is on restricted Hartree–Fock orbitals, with a frozen core and frozen natural orbitals, in x2c-TZVPPall, and MP2 adds the step to x2c-QZVPPall with diffuse functions, without extrapolating. Whatever the cluster leaves out, such as most of a molecule's binding by dispersion, stays the hybrid's. As a test of the cut, the change from r²SCAN+rVV10 to ωB97M-V in the barrier differs by 0.01 eV between cluster and slab, or 1% of that value.", "zero_point_terms": "They are harmonic, from the vibrations of 8 atoms at and around the reacting bonds, with all the others held. Each is for r²SCAN+rVV10's own states, and needn't suit a method whose value is between others."}, "known_errors": ["This sort of step missed our check against measurements. Against 6 measured barriers to the desorption of H₂ from Si, Ge and diamond, and of HCl and HBr from Ge, with zero-point terms added and the lowest of our mechanisms for each, r²SCAN+rVV10 was off by 0.33 eV on average (15% of their mean size), and too high in 4. On the same structures the error was 0.34 eV (15%) in HSE06-D3(BJ), 0.43 eV (19%) in rev-vdW-DF2, 0.49 eV (21%) in RPBE. Of 8 differences over 0.3 eV between those cases, r²SCAN+rVV10 had the right sign in 8, and was off by 0.63 eV (39%) on average. Most of the references rest on desorption peaks with an assumed prefactor, and are uncertain by about 15%. The largest misses, on diamond, are each for one mechanism. ", "In 94 random steps of this kind, a second search with two to four times the tries found a path more than 0.1 eV lower, or one with no barrier, in 6, where barriers averaged 1.0 eV. Six slower ones hadn't ended, and neither search can find a mechanism that wasn't among its routes.", "On our structures, mostly of non-metals, VASP's single points repeated 133 of r²SCAN+rVV10's barriers to 0.008 eV on average (1% of their mean size), and 159 reaction energies to 0.012 eV (1%). A finer k-mesh moved such values by under 0.01 eV on average (under 1%), and by 0.17 eV at most.", "Energies are electronic ones, extrapolated to no smearing, with no zero-point, thermal or entropy terms and no spin–orbit coupling. They hold for this slab and coverage, and the slab's size wasn't varied for this case."], "reacting_bonds": {"site_and_mechanism": "the two groups join and leave", "bonds_to_form": ["Cl160–H159"], "bonds_to_break": ["Ge12–H159"], "pairs_that_the_search_drew_together": ["Ge12–Cl160"], "bonds_free_to_break_or_stay": ["Si11–Cl160"]}, "outcome": "One saddle was found on the path. The path's largest rise is from the surface before the step to the products apart.", "values": [{"quantity": "barrier", "definition": "The energy of the saddle less that of the surface before the step.", "eV": {"r²SCAN+rVV10": 2.17, "CCSD(T) on a cluster": 2.25, "HSE06-D3(BJ)": 2.11, "rev-vdW-DF2": 1.88, "RPBE": 1.89, "ωB97M-V": 2.24}, "agreement": "The slab's 4 methods with dispersion span 0.36 eV, or 17% of r²SCAN+rVV10's value.", "zero_point_term_to_add_eV": {"r²SCAN+rVV10": -0.05}}, {"quantity": "reverse barrier", "definition": "The energy of the saddle less that of the path's end.", "eV": {"r²SCAN+rVV10": 0.15, "CCSD(T) on a cluster": 0.13, "HSE06-D3(BJ)": 0.16, "rev-vdW-DF2": 0.19, "RPBE": 0.15, "ωB97M-V": 0.15}, "agreement": "The slab's 4 methods with dispersion span 0.04 eV, or 27% of r²SCAN+rVV10's value.", "zero_point_term_to_add_eV": {"r²SCAN+rVV10": -0.03}}, {"quantity": "largest rise", "definition": "Each method's own largest rise from one state to a later one, between the reactants and the products, among the states that it calculated. In r²SCAN+rVV10 it's from the surface before the step to the products apart.", "eV": {"r²SCAN+rVV10": 2.65, "CCSD(T) on a cluster": 2.65, "HSE06-D3(BJ)": 2.6, "rev-vdW-DF2": 2.31, "RPBE": 1.89, "ωB97M-V": 2.74}, "agreement": "The slab's 4 methods with dispersion span 0.43 eV, or 16% of r²SCAN+rVV10's value.", "zero_point_term_to_add_eV": {"r²SCAN+rVV10": -0.07}}, {"quantity": "reaction energy", "definition": "The energy of the products apart less that of the surface before the step. It's negative where the step releases energy. The surface after is the lowest of 3 relaxed forms.", "eV": {"r²SCAN+rVV10": 2.65, "CCSD(T) on a cluster": 2.65, "HSE06-D3(BJ)": 2.6, "rev-vdW-DF2": 2.31, "RPBE": 1.89, "ωB97M-V": 2.74}, "agreement": "The slab's 4 methods with dispersion agree on the sign, and span 0.43 eV, or 16% of r²SCAN+rVV10's value. RPBE, without dispersion, has the same sign as r²SCAN+rVV10.", "zero_point_term_to_add_eV": {"r²SCAN+rVV10": -0.07}}, {"quantity": "reaction energy before anything leaves", "definition": "The energy of the path's end less that of the surface before the step.", "eV": {"r²SCAN+rVV10": 2.01, "CCSD(T) on a cluster": 2.11, "HSE06-D3(BJ)": 1.95, "rev-vdW-DF2": 1.69, "RPBE": 1.74, "ωB97M-V": 2.09}, "agreement": "The slab's 4 methods with dispersion agree on the sign, and span 0.40 eV, or 20% of r²SCAN+rVV10's value. RPBE, without dispersion, has the same sign as r²SCAN+rVV10.", "zero_point_term_to_add_eV": {"r²SCAN+rVV10": -0.02}}, {"quantity": "desorption energy of what leaves", "definition": "The energy of the products apart less that of the path's end. It includes the surface's relaxation afterwards, and no barrier to it was searched for.", "eV": {"r²SCAN+rVV10": 0.63, "CCSD(T) on a cluster": 0.54, "HSE06-D3(BJ)": 0.65, "rev-vdW-DF2": 0.62, "RPBE": 0.15, "ωB97M-V": 0.65}, "agreement": "The slab's 4 methods with dispersion agree on the sign, and span 0.03 eV, or 5% of r²SCAN+rVV10's value. RPBE, without dispersion, has the same sign as r²SCAN+rVV10.", "zero_point_term_to_add_eV": {"r²SCAN+rVV10": -0.05}}], "rate_constants": {"about": "log₁₀ of rates in s⁻¹ over one saddle at one site, by harmonic transition-state theory. Each takes its method's energies, and r²SCAN+rVV10's quantum vibrations of the atoms that the zero-point terms cover, with those under 50 cm⁻¹ raised to that. The spread is that of the methods with dispersion. It isn't the whole error, since tunnelling, other paths, anharmonic motion and the other atoms' entropy are left out. None is given where a barrier is too low for the theory, or from a molecule that the method binds by under 3kT. They haven't been checked against measurements, and aren't rates of growth or etching.", "tables": [{"of": "From the surface before the step over the saddle. The products lie above this saddle, so the whole step can be far slower.", "rates": [{"celsius": 400, "log10_per_second": {"r²SCAN+rVV10": -2.8, "CCSD(T) on a cluster": -3.4, "HSE06-D3(BJ)": -2.3, "rev-vdW-DF2": -0.6, "RPBE": -0.7, "ωB97M-V": -3.3}, "spread_in_decades": 2.8}, {"celsius": 600, "log10_per_second": {"r²SCAN+rVV10": 0.9, "CCSD(T) on a cluster": 0.5, "HSE06-D3(BJ)": 1.3, "rev-vdW-DF2": 2.6, "RPBE": 2.5, "ωB97M-V": 0.5}, "spread_in_decades": 2.1}, {"celsius": 800, "log10_per_second": {"r²SCAN+rVV10": 3.3, "CCSD(T) on a cluster": 2.9, "HSE06-D3(BJ)": 3.5, "rev-vdW-DF2": 4.6, "RPBE": 4.6, "ωB97M-V": 2.9}, "spread_in_decades": 1.7}, {"celsius": 1000, "log10_per_second": {"r²SCAN+rVV10": 4.8, "CCSD(T) on a cluster": 4.5, "HSE06-D3(BJ)": 5.1, "rev-vdW-DF2": 6.0, "RPBE": 6.0, "ωB97M-V": 4.6}, "spread_in_decades": 1.5}]}, {"of": "Backwards from the path's end over the saddle. The molecule can desorb instead, so this doesn't rank gases by how readily they react.", "rates": [{"celsius": 400, "log10_per_second": {"r²SCAN+rVV10": 11.8, "CCSD(T) on a cluster": 11.9, "HSE06-D3(BJ)": 11.8, "rev-vdW-DF2": 11.5, "RPBE": null, "ωB97M-V": 11.8}, "spread_in_decades": 0.4}, {"celsius": 600, "log10_per_second": {"r²SCAN+rVV10": 12.0, "CCSD(T) on a cluster": 12.2, "HSE06-D3(BJ)": 12.0, "rev-vdW-DF2": 11.8, "RPBE": null, "ωB97M-V": 12.0}, "spread_in_decades": 0.4}, {"celsius": 800, "log10_per_second": {"r²SCAN+rVV10": 12.2, "CCSD(T) on a cluster": 12.3, "HSE06-D3(BJ)": 12.2, "rev-vdW-DF2": 12.0, "RPBE": null, "ωB97M-V": 12.2}, "spread_in_decades": 0.3}, {"celsius": 1000, "log10_per_second": {"r²SCAN+rVV10": 12.3, "CCSD(T) on a cluster": 12.4, "HSE06-D3(BJ)": 12.3, "rev-vdW-DF2": 12.2, "RPBE": null, "ωB97M-V": 12.3}, "spread_in_decades": 0.2}]}]}, "notes": ["Where two minima follow each other on the path, the saddle between them wasn't located. They can differ in conformation or in bonding.", "HSE06-D3(BJ)'s values are less sure, since the program warned of the surface after the step (dispersion reference change)."], "states": {"about": "All of these are r²SCAN+rVV10's, unless a key names another method. An atom's number is its place in the cell, and a bonded neighbour is any atom within about 1.3 times the sum of the covalent radii, which at a saddle can be a mere contact. Energies count from the surface before the step, with any arriving gas far away. An imaginary wavenumber is from DFT's curvature along a direction that the optimiser's model gave, so its size is a lower limit. Stiff vibrations are the harmonic ones above 1300 cm⁻¹, of the atoms around the reacting bonds alone. Bader's charges are left out where their basins were doubtful, and on a slab with covalent bonds between like atoms, where their signs can mislead. Löwdin's are on another scale, and are too positive by the electrons that their orbitals miss, as their mean shows. A slab's gap and edges are those of the whole thin slab at its k-points, surface states and underside included, so they aren't the material's own. Those points omit Γ, so they can overstate even the slab's gap, and serve only to compare states. Where a molecule has no bound empty level, its LUMO is a state of its box. The dipole is the whole cell's, and is positive where its positive end is on top.", "in_order": [{"state": "the surface before the step", "is": "a minimum", "energy_eV": 0.0, "lengths_Å": {"Cl160–H159": 3.79, "Ge12–H159": 1.53, "Ge12–Cl160": 3.72, "Si11–Cl160": 2.06}, "stiff_vibrations_per_cm": [2103], "bonded_neighbours_Å": {"Si11": "Cl160 2.06, Si23 2.36, Si27 2.36, Ge12 2.45", "Ge12": "H159 1.53, Si24 2.39, Si28 2.39, Si11 2.45", "H159": "Ge12 1.53", "Cl160": "Si11 2.06"}, "loewdin_charges_e": {"Si11": 0.41, "Ge12": 0.04, "H159": 0.02, "Cl160": -0.2, "mean of all atoms": 0.04}, "gap_eV": {"r²SCAN+rVV10": 1.85, "HSE06-D3(BJ)": 2.31}, "band_edges_from_the_vacuum_eV": {"r²SCAN+rVV10": {"highest_filled": -6.33, "lowest_empty": -4.48}, "HSE06-D3(BJ)": {"highest_filled": -6.67, "lowest_empty": -4.35}}, "dipole_e_Å": -1.13}, {"state": "the path's start", "is": "a minimum", "energy_eV": 0.0, "lengths_Å": {"Cl160–H159": 3.79, "Ge12–H159": 1.53, "Ge12–Cl160": 3.72, "Si11–Cl160": 2.06}}, {"state": "the saddle", "is": "a saddle", "energy_eV": 2.17, "lengths_Å": {"Cl160–H159": 1.34, "Ge12–H159": 2.45, "Ge12–Cl160": 3.46, "Si11–Cl160": 2.45}, "angles_deg": {"Ge12–H159–Cl160": 129, "Si11–Cl160–H159": 79}, "imaginary_wavenumber_per_cm": 93, "stiff_vibrations_per_cm": [2136], "bonded_neighbours_Å": {"Si11": "Si27 2.34, Si23 2.34, Cl160 2.45, Ge12 2.46", "Ge12": "Si24 2.45, Si28 2.45, Si11 2.46", "H159": "Cl160 1.34", "Cl160": "H159 1.34, Si11 2.45"}, "loewdin_charges_e": {"Si11": 0.29, "Ge12": -0.23, "H159": 0.26, "Cl160": 0.03, "mean of all atoms": 0.04}, "gap_eV": {"r²SCAN+rVV10": 1.7, "HSE06-D3(BJ)": 2.11}, "dipole_e_Å": -0.91}, {"state": "intermediate 1", "is": "a minimum", "energy_eV": 2.16, "lengths_Å": {"Cl160–H159": 1.3, "Ge12–H159": 3.01, "Ge12–Cl160": 3.75, "Si11–Cl160": 2.54}}, {"state": "the path's end", "is": "a minimum", "energy_eV": 2.01, "lengths_Å": {"Cl160–H159": 1.35, "Ge12–H159": 4.1, "Ge12–Cl160": 3.86, "Si11–Cl160": 2.43}, "stiff_vibrations_per_cm": [2066], "bonded_neighbours_Å": {"Si11": "Si27 2.35, Si23 2.35, Cl160 2.43, Ge12 2.47", "Ge12": "Si28 2.47, Si24 2.47, Si11 2.47", "H159": "Cl160 1.35", "Cl160": "H159 1.35, Si11 2.43"}, "loewdin_charges_e": {"Si11": 0.28, "Ge12": -0.16, "H159": 0.25, "Cl160": 0.03, "mean of all atoms": 0.04}, "gap_eV": {"r²SCAN+rVV10": 1.62, "HSE06-D3(BJ)": 2.02}, "dipole_e_Å": -0.9}, {"state": "the surface after the step", "is": "a minimum", "bonded_neighbours_Å": {"Si11": "Si23 2.33, Si27 2.33, Ge12 2.41", "Ge12": "Si11 2.41, Si24 2.47, Si28 2.47"}, "loewdin_charges_e": {"Si11": 0.29, "Ge12": -0.12, "mean of all atoms": 0.04}, "gap_eV": {"r²SCAN+rVV10": 1.23, "HSE06-D3(BJ)": 1.65}, "band_edges_from_the_vacuum_eV": {"r²SCAN+rVV10": {"highest_filled": -6.21, "lowest_empty": -4.98}, "HSE06-D3(BJ)": {"highest_filled": -6.48, "lowest_empty": -4.83}}, "dipole_e_Å": -1.11}, {"state": "the leaving gas", "is": "a molecule of HCl", "lengths_Å": {"Cl160–H159": 1.28}, "stiff_vibrations_per_cm": [2976], "bonded_neighbours_Å": {"H159": "Cl160 1.28", "Cl160": "H159 1.28"}, "loewdin_charges_e": {"H159": 0.28, "Cl160": -0.19, "mean of all atoms": 0.05}, "homo_lumo_gap_eV": {"r²SCAN+rVV10": 7.77, "HSE06-D3(BJ)": 8.29}}]}, "structures": {"about": "Positions in Å of the reacting groups and the atoms that hold them, with the vacuum along +z. The slab is periodic in its plane, so two bonded atoms may be printed a cell apart. The minima and saddles are r²SCAN+rVV10's.", "the path's start": "Si11 8.38 7.69 15.00; Ge12 10.83 7.69 15.05; Si23 7.79 5.77 13.77; Si24 11.44 5.76 13.76; Si27 7.79 9.61 13.77; Si28 11.44 9.62 13.77; H159 11.37 7.69 16.48; Cl160 7.61 7.69 16.90", "the saddle": "Si11 8.60 7.69 14.73; Ge12 10.98 7.69 15.36; Si23 7.77 5.74 13.75; Si24 11.43 5.84 13.81; Si27 7.77 9.64 13.75; Si28 11.43 9.54 13.81; H159 9.33 7.69 17.17; Cl160 7.99 7.69 17.10", "the path's end": "Si11 8.66 7.70 14.79; Ge12 11.05 7.69 15.43; Si23 7.79 5.77 13.77; Si24 11.42 5.86 13.82; Si27 7.81 9.59 13.68; Si28 11.43 9.51 13.80; H159 7.58 9.28 16.94; Cl160 7.49 7.94 16.90"}, "run_times": ["relaxations with the learned potential PET-MAD and D3(BJ) (160 atoms): 21 s on 8 vCPUs (Intel Xeon).", "search for the step's paths with the learned potential PET-MAD and D3(BJ) (160 atoms): 2,278 s on 16 vCPUs (Intel Xeon).", "r²SCAN+rVV10 relaxation in our DFT code, with the learned potential PET-MAD choosing the steps, 4 runs (158 to 160 atoms): 76 to 166 s each on 16 vCPUs (AMD EPYC, Intel Xeon).", "r²SCAN+rVV10 single point in our DFT code, with a search for lower electronic states, 9 runs (158 to 160 atoms): 130 to 425 s each on 16 vCPUs (AMD EPYC, Intel Xeon).", "r²SCAN+rVV10 search for saddles and their ends in our DFT code, with the learned potential PET-MAD choosing the steps (160 atoms): 5,120 s on 16 vCPUs (AMD EPYC).", "r²SCAN+rVV10 relaxation of a molecule in our DFT code, with the learned potential PET-MAD choosing the steps (2 atoms): 28 s on 8 vCPUs (Intel Xeon).", "r²SCAN+rVV10 single point of a molecule in our DFT code, with a search for lower electronic states (2 atoms): 26 s on 8 vCPUs (AMD EPYC).", "rev-vdW-DF2 single point of a molecule in our DFT code, with a search for lower electronic states (2 atoms): 19 s on 8 vCPUs (AMD EPYC).", "RPBE single point of a molecule in our DFT code, with a search for lower electronic states (2 atoms): 13 s on 8 vCPUs (Intel Xeon).", "HSE06-D3(BJ) single point of a molecule in our DFT code, with a search for lower electronic states (2 atoms): 24 s on 8 vCPUs (Intel Xeon).", "ωB97M-V single point of a molecule in our DFT code, with a search for lower electronic states (2 atoms): 66 s on 8 vCPUs (Intel Xeon).", "rev-vdW-DF2 single point in our DFT code, with a search for lower electronic states (160 atoms): 121 s on 16 vCPUs (Intel Xeon).", "RPBE single point in our DFT code, with a search for lower electronic states (160 atoms): 87 s on 16 vCPUs (AMD EPYC).", "HSE06-D3(BJ) single point in our DFT code, with a search for lower electronic states (160 atoms): 29 s on one H200.", "ωB97M-V single point in our DFT code, with a search for lower electronic states (160 atoms): 81 s on one H200.", "rev-vdW-DF2 single points on 3 structures in our DFT code, with a search for lower electronic states (160 atoms): 303 s on 16 vCPUs (AMD EPYC).", "RPBE single points on 3 structures in our DFT code, with a search for lower electronic states (160 atoms): 265 s on 16 vCPUs (AMD EPYC).", "HSE06-D3(BJ) single points on 3 structures in our DFT code, with a search for lower electronic states (160 atoms): 86 s on one H200.", "ωB97M-V single points on 3 structures in our DFT code, with a search for lower electronic states (160 atoms): 184 s on one H200.", "r²SCAN+rVV10 force constants by finite differences in our DFT code, 4 runs (158 to 160 atoms): 603 to 876 s each on 16 vCPUs (AMD EPYC, Intel Xeon).", "r²SCAN+rVV10 force constants by finite differences in our DFT code (2 atoms): 53 s on 8 vCPUs (Intel Xeon).", "single points of a molecule or a capped cluster in HSE06-D3(BJ), ωB97M-V, r²SCAN+rVV10, in a triple-zeta basis, in our DFT code, 5 runs (2 to 23 atoms): 4 to 161 s each on 8 vCPUs (AMD EPYC, Intel Xeon).", "CCSD(T) of a molecule or a capped cluster in a triple-zeta basis, with MP2 in a quadruple-zeta one, in our DFT code, 4 runs (21 to 23 atoms): 102 to 281 s each on 32 vCPUs (AMD EPYC, Intel Xeon).", "CCSD(T) of a molecule or a capped cluster in a triple-zeta basis, with MP2 in a quadruple-zeta one, in our DFT code (2 atoms): 8 s on 8 vCPUs (AMD EPYC)."]}